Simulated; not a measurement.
{"series": "Wet etching by HF, with 3 further water molecules: SiF₃ bound to a substituted Si", "what_changes": "the group that leaves", "about": "These values are gathered from the members' own records, and the series may have further members that aren't given here. A pair of members is compared in the methods that have both. The methods disagree on it if two put it in opposite orders, each by more than any stated margin, and it's otherwise too close to tell if one is within that margin. Signs are counted likewise. A percentage is null where the mean size is within the margin. Agreement between methods doesn't show that they're right.", "quantities": [{"quantity": "the free-energy barrier at 25 °C, in kJ/mol, as the largest rise from the separate reactants, their complex or an intermediate", "methods_and_checks": ["Each cluster is a free molecule, whose name gives the bond that breaks after a dash, or as atoms 1 and 2 of its SMILES, and one step's rate isn't a film's etch rate. The functionals' values are def2-TZVPD single points by PySCF 2.15.1, in SMD water unless another continuum is named, on B3LYP-D4's structures, which a learned potential proposed, and with B3LYP-D4's vibrations. Any CCSD(T) is Psi4 1.11's DLPNO, with MP2's correction to the basis limit and ωB97M-V's solvation. The separate reactants are the cluster alone, and the etchant with its waters, each at 1 mol/L but for water, which is pure. Every method's barrier is along the path whose top is the lowest found by ωB97M-V, though it may start from a minimum beside that path, and every method's highest free energy is on that same path, which needn't be the lowest by the other methods. These calculations missed their check against measurements. ωB97M-V's barriers are 13 kJ/mol (17%) off on average for molecules in water, and order 49 of 53 clearly different pairs rightly, but its differences are about as far off as the measured ones are large. Against films' etch rates it's 27 kJ/mol (30%) off for Si, Ge and their compounds, and 44 (54%) too low for metals' oxides. It orders only 24 of 35 clear pairs of films rightly, and wrongly makes nitride faster than silica in dilute HF, and Ge slower than Si in H₂O₂."], "members": [{"member": "SiF₃–SiH₃", "note": "Associative. Its record lists a doubt.", "ωB97M-V": 102.9, "PBE0-D3(BJ)": 106.4, "r²SCAN-D4": 94.1, "LC-ωPBE-D3(BJ)": 121.4, "CCSD(T)": 111.9, "ωB97M-V in C-PCM": 114.2}, {"member": "SiF₃–SiH₂OH", "note": "Associative.", "ωB97M-V": 83.1, "PBE0-D3(BJ)": 99.8, "r²SCAN-D4": 96.0, "LC-ωPBE-D3(BJ)": 105.9, "CCSD(T)": 96.8, "ωB97M-V in C-PCM": 91.6}, {"member": "SiF₃–Si(OH)₃", "note": "Associative.", "ωB97M-V": 78.7, "PBE0-D3(BJ)": 100.9, "r²SCAN-D4": 99.0, "LC-ωPBE-D3(BJ)": 109.8, "ωB97M-V in C-PCM": 85.8}, {"member": "SiF₃–SiH₂F", "note": "Associative.", "ωB97M-V": 100.2, "PBE0-D3(BJ)": 106.1, "r²SCAN-D4": 95.4, "LC-ωPBE-D3(BJ)": 112.3, "CCSD(T)": 111.3, "ωB97M-V in C-PCM": 111.6}, {"member": "SiF₃–SiF₃", "note": "Associative. Its record lists a doubt.", "ωB97M-V": 59.6, "PBE0-D3(BJ)": 74.0, "r²SCAN-D4": 78.8, "LC-ωPBE-D3(BJ)": 87.7, "ωB97M-V in C-PCM": 60.4}, {"member": "SiF₃–SiH₂CH₃", "note": "Associative.", "ωB97M-V": 127.7, "PBE0-D3(BJ)": 122.9, "r²SCAN-D4": 102.7, "LC-ωPBE-D3(BJ)": 129.4, "CCSD(T)": 140.1, "ωB97M-V in C-PCM": 133.6}, {"member": "SiF₃–SiH₂PH₂", "note": "Associative.", "ωB97M-V": 104.8, "PBE0-D3(BJ)": 111.3, "r²SCAN-D4": 93.1, "LC-ωPBE-D3(BJ)": 120.1, "CCSD(T)": 119.8, "ωB97M-V in C-PCM": 124.9}], "agreement": {"margin": 4.0, "all methods": {"on_each_member's_sign": {"agree": 7, "disagree": 0}, "on_each_pair's_order": {"agree": 10, "disagree": 2, "too_close_to_tell": 9}}, "PBE0-D3(BJ) against ωB97M-V": {"on_each_member's_sign": {"agree": 7, "disagree": 0}, "on_each_pair's_order": {"agree": 18, "disagree": 0, "too_close_to_tell": 3}, "mean_difference": 9.2, "mean_absolute_difference_as_percent_of_the_mean_size": 11.3, "mean_absolute_difference_in_changes_between_members_as_percent_of_their_mean_size": 41.9}, "r²SCAN-D4 against ωB97M-V": {"on_each_member's_sign": {"agree": 7, "disagree": 0}, "on_each_pair's_order": {"agree": 10, "disagree": 2, "too_close_to_tell": 9}, "mean_difference": 0.3, "mean_absolute_difference_as_percent_of_the_mean_size": 15.6, "mean_absolute_difference_in_changes_between_members_as_percent_of_their_mean_size": 79.4}, "LC-ωPBE-D3(BJ) against ωB97M-V": {"on_each_member's_sign": {"agree": 7, "disagree": 0}, "on_each_pair's_order": {"agree": 17, "disagree": 0, "too_close_to_tell": 4}, "mean_difference": 18.5, "mean_absolute_difference_as_percent_of_the_mean_size": 19.7, "mean_absolute_difference_in_changes_between_members_as_percent_of_their_mean_size": 46.2}, "ωB97M-V in C-PCM against ωB97M-V": {"on_each_member's_sign": {"agree": 7, "disagree": 0}, "on_each_pair's_order": {"agree": 19, "disagree": 0, "too_close_to_tell": 2}, "mean_difference": 9.3, "mean_absolute_difference_as_percent_of_the_mean_size": 9.9, "mean_absolute_difference_in_changes_between_members_as_percent_of_their_mean_size": 26.5}, "CCSD(T) against ωB97M-V": {"on_each_member's_sign": {"agree": 5, "disagree": 0}, "on_each_pair's_order": {"agree": 8, "disagree": 0, "too_close_to_tell": 2}, "mean_difference": 12.2, "mean_absolute_difference_as_percent_of_the_mean_size": 11.8, "mean_absolute_difference_in_changes_between_members_as_percent_of_their_mean_size": 15.6}}}, {"quantity": "the path's highest free energy above the separate reactants at 25 °C, in kJ/mol", "methods_and_checks": ["Each cluster is a free molecule, whose name gives the bond that breaks after a dash, or as atoms 1 and 2 of its SMILES, and one step's rate isn't a film's etch rate. The functionals' values are def2-TZVPD single points by PySCF 2.15.1, in SMD water unless another continuum is named, on B3LYP-D4's structures, which a learned potential proposed, and with B3LYP-D4's vibrations. Any CCSD(T) is Psi4 1.11's DLPNO, with MP2's correction to the basis limit and ωB97M-V's solvation. The separate reactants are the cluster alone, and the etchant with its waters, each at 1 mol/L but for water, which is pure. Every method's barrier is along the path whose top is the lowest found by ωB97M-V, though it may start from a minimum beside that path, and every method's highest free energy is on that same path, which needn't be the lowest by the other methods. These calculations missed their check against measurements. ωB97M-V's barriers are 13 kJ/mol (17%) off on average for molecules in water, and order 49 of 53 clearly different pairs rightly, but its differences are about as far off as the measured ones are large. Against films' etch rates it's 27 kJ/mol (30%) off for Si, Ge and their compounds, and 44 (54%) too low for metals' oxides. It orders only 24 of 35 clear pairs of films rightly, and wrongly makes nitride faster than silica in dilute HF, and Ge slower than Si in H₂O₂."], "members": [{"member": "SiF₃–SiH₃", "ωB97M-V": 102.9, "PBE0-D3(BJ)": 106.4, "r²SCAN-D4": 94.1, "LC-ωPBE-D3(BJ)": 121.4, "CCSD(T)": 111.9, "ωB97M-V in C-PCM": 114.2}, {"member": "SiF₃–SiH₂OH", "ωB97M-V": 80.5, "PBE0-D3(BJ)": 98.7, "r²SCAN-D4": 88.6, "LC-ωPBE-D3(BJ)": 105.0, "CCSD(T)": 96.8, "ωB97M-V in C-PCM": 91.6}, {"member": "SiF₃–Si(OH)₃", "ωB97M-V": 76.7, "PBE0-D3(BJ)": 99.7, "r²SCAN-D4": 92.2, "LC-ωPBE-D3(BJ)": 109.2, "ωB97M-V in C-PCM": 85.8}, {"member": "SiF₃–SiH₂F", "ωB97M-V": 90.3, "PBE0-D3(BJ)": 99.1, "r²SCAN-D4": 81.5, "LC-ωPBE-D3(BJ)": 105.4, "CCSD(T)": 111.3, "ωB97M-V in C-PCM": 111.6}, {"member": "SiF₃–SiF₃", "ωB97M-V": 24.0, "PBE0-D3(BJ)": 46.8, "r²SCAN-D4": 42.7, "LC-ωPBE-D3(BJ)": 55.6, "ωB97M-V in C-PCM": 42.8}, {"member": "SiF₃–SiH₂CH₃", "ωB97M-V": 127.7, "PBE0-D3(BJ)": 122.9, "r²SCAN-D4": 102.7, "LC-ωPBE-D3(BJ)": 129.4, "CCSD(T)": 140.1, "ωB97M-V in C-PCM": 133.6}, {"member": "SiF₃–SiH₂PH₂", "ωB97M-V": 104.8, "PBE0-D3(BJ)": 111.3, "r²SCAN-D4": 93.1, "LC-ωPBE-D3(BJ)": 120.1, "CCSD(T)": 119.8, "ωB97M-V in C-PCM": 124.9}], "agreement": {"margin": 4.0, "all methods": {"on_each_member's_sign": {"agree": 7, "disagree": 0}, "on_each_pair's_order": {"agree": 14, "disagree": 3, "too_close_to_tell": 4}}, "PBE0-D3(BJ) against ωB97M-V": {"on_each_member's_sign": {"agree": 7, "disagree": 0}, "on_each_pair's_order": {"agree": 17, "disagree": 0, "too_close_to_tell": 4}, "mean_difference": 11.1, "mean_absolute_difference_as_percent_of_the_mean_size": 14.4, "mean_absolute_difference_in_changes_between_members_as_percent_of_their_mean_size": 34.3}, "r²SCAN-D4 against ωB97M-V": {"on_each_member's_sign": {"agree": 7, "disagree": 0}, "on_each_pair's_order": {"agree": 15, "disagree": 2, "too_close_to_tell": 4}, "mean_difference": -1.71, "mean_absolute_difference_as_percent_of_the_mean_size": 15.9, "mean_absolute_difference_in_changes_between_members_as_percent_of_their_mean_size": 51.9}, "LC-ωPBE-D3(BJ) against ωB97M-V": {"on_each_member's_sign": {"agree": 7, "disagree": 0}, "on_each_pair's_order": {"agree": 17, "disagree": 0, "too_close_to_tell": 4}, "mean_difference": 19.9, "mean_absolute_difference_as_percent_of_the_mean_size": 22.9, "mean_absolute_difference_in_changes_between_members_as_percent_of_their_mean_size": 34.5}, "ωB97M-V in C-PCM against ωB97M-V": {"on_each_member's_sign": {"agree": 7, "disagree": 0}, "on_each_pair's_order": {"agree": 18, "disagree": 0, "too_close_to_tell": 3}, "mean_difference": 13.9, "mean_absolute_difference_as_percent_of_the_mean_size": 16.1, "mean_absolute_difference_in_changes_between_members_as_percent_of_their_mean_size": 19.5}, "CCSD(T) against ωB97M-V": {"on_each_member's_sign": {"agree": 5, "disagree": 0}, "on_each_pair's_order": {"agree": 8, "disagree": 0, "too_close_to_tell": 2}, "mean_difference": 14.7, "mean_absolute_difference_as_percent_of_the_mean_size": 14.6, "mean_absolute_difference_in_changes_between_members_as_percent_of_their_mean_size": 25.6}}}, {"quantity": "the free energy of the whole reaction with the neutral reagent, between separate molecules with no explicit water at 25 °C, in kJ/mol", "methods_and_checks": ["Each cluster is a free molecule, whose name gives the bond that breaks after a dash, or as atoms 1 and 2 of its SMILES, and one step's rate isn't a film's etch rate. The functionals' values are def2-TZVPD single points by PySCF 2.15.1, in SMD water unless another continuum is named, on B3LYP-D4's structures, which a learned potential proposed, and with B3LYP-D4's vibrations. Any CCSD(T) is Psi4 1.11's DLPNO, with MP2's correction to the basis limit and ωB97M-V's solvation. The separate reactants are the cluster alone, and the etchant with its waters, each at 1 mol/L but for water, which is pure.", "Against eight measured equilibria, ωB97M-V's net reactions are 28 kJ/mol (109%) too favourable for the four in which HF replaces a borate's OH, and 6 (47%) off on average for the rest.", "Against the NBS tables (Wagman et al., J. Phys. Chem. Ref. Data 11, Suppl. 2, 1982), ωB97M-V in SMD hydrates a lone HF 14 kJ/mol (43%) too weakly, and a water 4 kJ/mol (16%) too strongly, which by itself makes the side with HF too high."], "members": [{"member": "SiF₃–SiH₃", "ωB97M-V": -131.4, "PBE0-D3(BJ)": -113.3, "r²SCAN-D4": -132.9, "LC-ωPBE-D3(BJ)": -116.1, "CCSD(T)": -133.4, "ωB97M-V in C-PCM": -133.7}, {"member": "SiF₃–SiH₂OH", "ωB97M-V": -141.5, "PBE0-D3(BJ)": -123.0, "r²SCAN-D4": -142.5, "LC-ωPBE-D3(BJ)": -125.7, "CCSD(T)": -144.5, "ωB97M-V in C-PCM": -143.5}, {"member": "SiF₃–Si(OH)₃", "ωB97M-V": -147.0, "PBE0-D3(BJ)": -128.7, "r²SCAN-D4": -146.6, "LC-ωPBE-D3(BJ)": -130.8, "CCSD(T)": -150.7, "ωB97M-V in C-PCM": -148.3}, {"member": "SiF₃–SiH₂F", "ωB97M-V": -148.4, "PBE0-D3(BJ)": -129.9, "r²SCAN-D4": -148.9, "LC-ωPBE-D3(BJ)": -132.6, "CCSD(T)": -150.8, "ωB97M-V in C-PCM": -150.5}, {"member": "SiF₃–SiF₃", "ωB97M-V": -167.1, "PBE0-D3(BJ)": -149.0, "r²SCAN-D4": -165.8, "LC-ωPBE-D3(BJ)": -150.9, "CCSD(T)": -169.9, "ωB97M-V in C-PCM": -168.6}, {"member": "SiF₃–SiH₂CH₃", "ωB97M-V": -129.9, "PBE0-D3(BJ)": -111.7, "r²SCAN-D4": -131.9, "LC-ωPBE-D3(BJ)": -114.3, "CCSD(T)": -133.0, "ωB97M-V in C-PCM": -132.8}, {"member": "SiF₃–SiH₂BH₃⁻", "ωB97M-V": -105.6, "PBE0-D3(BJ)": -89.4, "r²SCAN-D4": -109.7, "LC-ωPBE-D3(BJ)": -93.1, "CCSD(T)": -110.7, "ωB97M-V in C-PCM": -105.6}, {"member": "SiF₃–SiH₂PH₂", "ωB97M-V": -130.0, "PBE0-D3(BJ)": -111.3, "r²SCAN-D4": -130.8, "LC-ωPBE-D3(BJ)": -114.5, "CCSD(T)": -132.4, "ωB97M-V in C-PCM": -132.8}], "agreement": {"margin": 4.0, "all methods": {"on_each_member's_sign": {"agree": 8, "disagree": 0}, "on_each_pair's_order": {"agree": 24, "disagree": 0, "too_close_to_tell": 4}}, "PBE0-D3(BJ) against ωB97M-V": {"on_each_member's_sign": {"agree": 8, "disagree": 0}, "on_each_pair's_order": {"agree": 24, "disagree": 0, "too_close_to_tell": 4}, "mean_difference": 18.1, "mean_absolute_difference_as_percent_of_the_mean_size": 13.1, "mean_absolute_difference_in_changes_between_members_as_percent_of_their_mean_size": 3.6}, "r²SCAN-D4 against ωB97M-V": {"on_each_member's_sign": {"agree": 8, "disagree": 0}, "on_each_pair's_order": {"agree": 24, "disagree": 0, "too_close_to_tell": 4}, "mean_difference": -1.03, "mean_absolute_difference_as_percent_of_the_mean_size": 1.1, "mean_absolute_difference_in_changes_between_members_as_percent_of_their_mean_size": 9.1}, "LC-ωPBE-D3(BJ) against ωB97M-V": {"on_each_member's_sign": {"agree": 8, "disagree": 0}, "on_each_pair's_order": {"agree": 24, "disagree": 0, "too_close_to_tell": 4}, "mean_difference": 15.4, "mean_absolute_difference_as_percent_of_the_mean_size": 11.2, "mean_absolute_difference_in_changes_between_members_as_percent_of_their_mean_size": 5.4}, "CCSD(T) against ωB97M-V": {"on_each_member's_sign": {"agree": 8, "disagree": 0}, "on_each_pair's_order": {"agree": 24, "disagree": 0, "too_close_to_tell": 4}, "mean_difference": -3.06, "mean_absolute_difference_as_percent_of_the_mean_size": 2.2, "mean_absolute_difference_in_changes_between_members_as_percent_of_their_mean_size": 5.2}, "ωB97M-V in C-PCM against ωB97M-V": {"on_each_member's_sign": {"agree": 8, "disagree": 0}, "on_each_pair's_order": {"agree": 24, "disagree": 0, "too_close_to_tell": 4}, "mean_difference": -1.86, "mean_absolute_difference_as_percent_of_the_mean_size": 1.4, "mean_absolute_difference_in_changes_between_members_as_percent_of_their_mean_size": 5.2}}}]}